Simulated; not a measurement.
{"material": "amorphous Zn₃₈Ga₃₇In₂₅ oxide", "family": "amorphous oxide semiconductors", "design": {"base": "Zn", "second": "Ga", "second_percent": 37, "third": "In", "third_percent": 25, "fourth": null, "fourth_percent": 0}, "nominal_atomic_percent": {"Ga": 16.02, "In": 10.82, "O": 56.71, "Zn": 16.45}, "method": "One cell of this glass, which learned potentials quenched from the melt and DFT then relaxed. One cell's values scatter about the glass's. Springs kept the hot anions from pairing. So fast a quench leaves more disorder than a real glass has, and the composition may really crystallise or unmix. VASP then calculated the cells in r²SCAN+rVV10 at one k-point, without spin. A cell counts as relaxed if no force is over 0.15 eV/Å. A learned potential proposes how the ions follow a strain or a field, and directions in which it slides are pinned. That can leave one cell's modulus a fifth too high. The moduli are Voigt's averages, an upper bound. Neighbours are counted within 1.32 times the cation's usual distance to its three nearest anions, and their means are over the cations. The mean bond length averages each kind of bond's median. The formation energy is from the elements' crystals and molecules, whose runs had their own cutoff and k-meshes, with no correction. The electrons' responses are plain r²SCAN's. The spectrum is of independent electrons on a finer mesh, with the empty bands raised by HSE06's shift. Tauc's line is fitted where α is 30,000 to 200,000 per cm, and no gap is given where it ends well below the cells' lowest transitions. The index is at 633 nm, from ε∞ in a finite field, with that spectrum's dispersion.", "check_against_measurements": {"summary": "Against measurements on dense films and bulk glasses of oxides and oxynitrides, this method's mean error, and its root-mean-square error in a change, were: density 1% low and 5% (45 cases); Young's modulus 18% low and 21% (29 cases); index 1% high and 3% (34 cases); dielectric constant κ 3% low and 37% (76 cases); Tauc gap 13% low and 23% (31 cases, and 1 with no value). Over amorphous materials of all sorts, they were 1% high and 2% for 50 bond lengths, and 1% high and 13% for 53 coordination numbers. No formation energy or thermal conductivity was compared.", "properties": {"density": {"bar": "met", "least_change_taken_as_resolved": "12%"}, "Young's modulus": {"bar": "missed, with an error in a change of 21% (23% among films), against a bar of 11% and 64% for predicting no change", "least_change_taken_as_resolved": "26%"}, "refractive index": {"bar": "missed, with an error in a change of 4.1% among films, against a bar of 3.5% and 19% for predicting no change", "least_change_taken_as_resolved": "7%"}, "dielectric constant κ": {"bar": "missed, with an error in a change of 37% (45% among films), against a bar of 15% and 90% for predicting no change", "least_change_taken_as_resolved": "57%"}, "mean bond length": {"bar": "missed, with an error in a change of 2.7% among films, against a bar of 2% and 22% for predicting no change", "least_change_taken_as_resolved": "4%"}, "mean coordination number": {"bar": "missed, with an error in a change of 13% (15% among films), against a bar of 10% and 69% for predicting no change", "least_change_taken_as_resolved": "17%"}}}, "atoms_in_the_cell": {"Ga": 15, "In": 11, "O": 55, "Zn": 16}, "density_g_per_cm3": 5.604, "youngs_modulus_gpa": 88.762, "mean_coordination": 4.524, "mean_bond_length_angstrom": 1.998, "formation_energy_ev_per_atom": -1.772, "bulk_modulus_gpa": 82.076, "shear_modulus_gpa": 33.628, "failures": [], "structure_from_the_learned_potential": {"cubic_cell_side_angstrom": 10.828, "positions_angstrom": {"Ga": [[7.598, 4.452, 3.714], [9.069, 8.64, 8.29], [3.754, 6.595, 10.157], [9.813, 6.975, 3.55], [1.959, 7.659, 4.133], [6.11, 8.491, 8.229], [8.819, 5.669, 8.695], [10.634, 4.386, 0.194], [6.547, 0.556, 9.281], [0.142, 3.529, 7.783], [7.399, 8.223, 2.454], [2.799, 4.296, 7.79], [4.878, 3.718, 10.41], [3.892, 0.568, 10.516], [9.775, 7.506, 0.338]], "In": [[4.415, 4.073, 5.284], [6.38, 3.519, 7.845], [0.856, 1.627, 10.313], [7.508, 6.449, 5.804], [4.925, 5.716, 2.493], [4.047, 8.836, 2.087], [4.119, 2.14, 2.539], [0.221, 10.045, 2.689], [6.195, 9.513, 5.239], [3.471, 7.471, 7.268], [9.164, 0.869, 7.592]], "O": [[3.757, 5.529, 6.579], [2.989, 7.89, 0.375], [3.204, 6.93, 2.915], [9.764, 1.235, 9.601], [0.297, 6.132, 0.279], [7.712, 0.072, 5.672], [7.432, 1.769, 8.209], [4.707, 9.799, 3.903], [0.424, 8.527, 1.16], [3.911, 4.057, 3.299], [5.5, 2.46, 6.195], [7.597, 7.905, 7.265], [4.909, 7.333, 8.934], [10.267, 8.629, 4.132], [4.746, 10.48, 1.01], [4.122, 2.283, 0.448], [8.081, 2.933, 4.511], [2.419, 0.271, 6.258], [9.088, 3.782, 0.922], [7.313, 0.936, 0.083], [2.023, 8.047, 5.875], [7.685, 5.043, 7.392], [6.732, 4.723, 2.155], [5.955, 1.508, 3.131], [10.027, 9.832, 7.147], [1.111, 3.243, 0.786], [2.537, 5.845, 8.945], [9.917, 6.982, 7.997], [8.959, 5.617, 4.471], [2.858, 2.978, 6.319], [10.684, 0.752, 1.347], [4.382, 5.274, 0.427], [9.618, 9.012, 10.03], [0.735, 6.309, 3.603], [2.429, 1.314, 3.355], [2.127, 9.301, 3.23], [4.749, 0.669, 8.871], [1.6, 2.939, 8.728], [7.404, 8.071, 4.35], [5.773, 7.594, 1.921], [1.792, 8.471, 8.46], [2.172, 0.061, 10.264], [4.995, 8.918, 6.811], [8.853, 7.114, 1.975], [7.995, 9.863, 1.931], [0.555, 3.199, 4.134], [6.157, 5.256, 4.726], [10.607, 0.489, 4.393], [6.71, 3.805, 10.031], [0.895, 4.982, 6.879], [8.341, 6.486, 10.26], [9.932, 4.236, 9.164], [7.244, 9.748, 8.888], [10.302, 2.283, 6.638], [4.406, 3.636, 8.622]], "Zn": [[9.766, 2.207, 4.629], [3.037, 10.542, 4.492], [0.824, 2.262, 2.443], [1.63, 6.875, 1.524], [6.726, 1.635, 4.887], [9.089, 10.638, 0.296], [1.544, 1.845, 5.276], [7.647, 5.105, 0.564], [0.645, 4.886, 4.972], [9.368, 9.969, 5.152], [0.91, 6.656, 8.257], [3.827, 1.473, 7.223], [8.343, 2.542, 10.47], [6.518, 0.294, 1.78], [1.293, 9.641, 6.96], [1.541, 9.036, 10.34]]}}, "structure_relaxed_by_dft": {"cubic_cell_side_angstrom": 10.786, "positions_angstrom": {"Ga": [[7.571, 4.413, 3.673], [9.027, 8.62, 8.25], [3.724, 6.565, 10.141], [9.779, 6.932, 3.512], [1.926, 7.637, 4.127], [6.086, 8.463, 8.224], [8.761, 5.654, 8.643], [10.614, 4.379, 0.178], [6.534, 0.565, 9.252], [0.127, 3.513, 7.736], [7.377, 8.204, 2.433], [2.784, 4.277, 7.766], [4.866, 3.7, 10.388], [3.888, 0.538, 10.474], [9.733, 7.492, 0.329]], "In": [[4.369, 4.053, 5.252], [6.335, 3.511, 7.804], [0.864, 1.623, 10.263], [7.472, 6.419, 5.759], [4.915, 5.693, 2.512], [4.03, 8.799, 2.099], [4.098, 2.106, 2.536], [0.232, 10.035, 2.68], [6.178, 9.468, 5.25], [3.453, 7.446, 7.257], [9.113, 0.864, 7.526]], "O": [[3.782, 5.511, 6.574], [2.963, 7.861, 0.405], [3.225, 6.906, 2.96], [9.734, 1.241, 9.53], [0.307, 6.131, 0.233], [7.7, 0.066, 5.689], [7.402, 1.777, 8.162], [4.703, 9.768, 3.905], [0.406, 8.492, 1.2], [3.882, 4.023, 3.271], [5.447, 2.434, 6.173], [7.546, 7.895, 7.199], [4.9, 7.288, 8.921], [10.265, 8.571, 4.118], [4.765, 10.409, 1.001], [4.11, 2.252, 0.452], [8.033, 2.919, 4.534], [2.405, 0.271, 6.26], [9.07, 3.791, 0.941], [7.301, 0.961, 0.093], [1.991, 8.003, 5.876], [7.636, 5.026, 7.336], [6.688, 4.657, 2.119], [5.938, 1.497, 3.133], [10.002, 9.796, 7.11], [1.155, 3.255, 0.761], [2.516, 5.818, 8.917], [9.86, 6.958, 7.925], [8.94, 5.571, 4.451], [2.817, 2.978, 6.282], [10.653, 0.78, 1.328], [4.355, 5.246, 0.455], [9.637, 8.997, 9.977], [0.745, 6.26, 3.531], [2.404, 1.296, 3.347], [2.129, 9.276, 3.222], [4.736, 0.637, 8.821], [1.587, 2.926, 8.69], [7.401, 8.056, 4.333], [5.758, 7.565, 1.903], [1.788, 8.437, 8.448], [2.159, 0.048, 10.24], [4.957, 8.91, 6.811], [8.798, 7.053, 1.949], [8.022, 9.836, 1.927], [0.521, 3.194, 4.098], [6.113, 5.246, 4.668], [10.563, 0.471, 4.38], [6.697, 3.81, 9.977], [0.874, 4.978, 6.847], [8.283, 6.501, 10.197], [9.863, 4.21, 9.124], [7.256, 9.708, 8.873], [10.291, 2.251, 6.578], [4.377, 3.588, 8.597]], "Zn": [[9.708, 2.179, 4.579], [3.03, 10.501, 4.504], [0.835, 2.292, 2.417], [1.614, 6.828, 1.546], [6.687, 1.61, 4.892], [9.08, 10.627, 0.275], [1.494, 1.832, 5.272], [7.619, 5.116, 0.56], [0.592, 4.872, 4.948], [9.335, 9.884, 5.134], [0.89, 6.635, 8.227], [3.807, 1.464, 7.193], [8.334, 2.567, 10.406], [6.526, 0.3, 1.781], [1.274, 9.602, 6.952], [1.499, 8.994, 10.319]]}}, "run_times": ["melt and quench on the learned potential PET-MAD-S 1.6 (with VASP's single points, to correct its pressure), 6 runs (97 to 104 atoms): 2,040 to 4,030 s each on 16 vCPUs (AMD EPYC, Intel Xeon).", "r²SCAN+rVV10 relaxation in VASP, 6 runs (97 to 104 atoms): 1,009 to 5,136 s each on 16 vCPUs (AMD EPYC, Intel Xeon).", "r²SCAN response to a field in VASP, 3 runs (97 atoms): 1,446 to 4,341 s each on 16 vCPUs (AMD EPYC, Intel Xeon).", "r²SCAN+rVV10 force constants in VASP, 3 runs (97 atoms): 1,362 to 2,239 s each on 16 vCPUs (AMD EPYC, Intel Xeon).", "r²SCAN+rVV10 elastic constants in VASP, 5 runs (97 atoms): 2,690 to 3,781 s each on 16 vCPUs (AMD EPYC).", "HSE06 levels in VASP, 3 runs (97 atoms): 244 to 352 s each on 16 vCPUs (AMD EPYC, Intel Xeon).", "r²SCAN optical spectrum in VASP, 3 runs (97 atoms): 1,379 to 2,168 s each on 16 vCPUs (AMD EPYC, Intel Xeon)."]}